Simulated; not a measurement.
{"formula": "Na3Mn2CrTe6", "space_group": "C2/m", "property": "plasma frequency and Fermi velocity", "method": {"name": "r²SCAN+rVV10", "program": "The DFT code and BoltzTraP2 26.3.1", "known_error": "In our tests on 28 metals, its plasma frequencies missed the measured ones by 13% in the median and were mostly too high, most of all in the magnets Fe and FeSn, at 1.7 and 2.6 times the measured."}, "notes": ["BoltzTraP2 interpolated the bands from 3876 irreducible k-points. The sums over the Fermi surface are at 300 K, without spin–orbit coupling. The plasma frequency is Drude's, unscreened. All electrons are taken to have one mean free path λ, which isn't calculated. Correlations that make electrons heavier are left out.", "These are the figures of the magnetic order that is given, and can change much with that order.", "The remaining notes are on the crystal's structure and ground state.", "r²SCAN+rVV10 can give a metal moments that are too large, or that the real one lacks, and can choose the wrong order."], "structure": {"cell": {"a": 7.033, "b": 12.182, "c": 7.755, "beta": 107.62}, "sites": [["Na", "2a", 0, 0, 0], ["Na", "4g", 0, 0.3303, 0], ["Mn", "4h", 0, 0.1662, 0.5], ["Cr", "2d", 0, 0.5, 0.5], ["Te", "4i", 0.2431, 0, 0.7075], ["Te", "8j", 0.2321, 0.3368, 0.7072]], "relaxed_in": "r²SCAN+rVV10", "starting_structure": "a calculated one from the Alexandria database"}, "values": {"plasma_frequency_eV": 1.76, "rms_fermi_velocity_1e5_m_per_s": 3.09, "resistivity_times_mean_free_path_1e-16_ohm_m2": 52.5, "lowest_plasma_frequency_eV": 1.29, "highest_plasma_frequency_eV": 1.99, "resistivity_times_mean_free_path_along_best_axis_1e-16_ohm_m2": 42.3, "resistivity_times_mean_free_path_along_worst_axis_1e-16_ohm_m2": 88.3, "spin_polarisation_of_current_percent": 100}, "ground_state": {"method": "r²SCAN+rVV10", "program": "dft", "energy_above_hull_meV_per_atom": 25, "magnetic_order": "ferromagnetic"}, "notes_on_the_results": {"notes": ["The plasma frequency is 1.99 eV at 7° from a, 1.91 along b and 1.29 at 7° from the normal to the ab plane, with a root mean square of 1.76.", "The resistivity times λ is 42.3 × 10⁻¹⁶ Ω m² at 6° from a, 45.0 along b and 88.3 at 6° from the normal to the ab plane, with a harmonic mean of 52.5.", "The mean plasma frequency is 1.75 eV for the majority spin and 0.08 eV for the minority spin, which add in squares. In these sums the two spins have 0.32 and 0.00 states per eV and atom. With one relaxation time, the current's spin polarisation is 100%, in favour of the majority spin."]}, "run_times": {"this_property": ["r²SCAN+rVV10 single point with band energies, 17 runs (12 atoms, 320 k-points, spin-polarised): from 54 s (bands at 77 k-points) to 4.0 min (bands at 554 k-points) on 16 vCPUs (Intel Xeon), summing to 31 min.", "BoltzTraP2, band interpolation and Boltzmann transport, 4 runs (12 atoms, 8 bands): from 4 s (77 irreducible k-points) to 15 s (1,372 irreducible k-points) on 4 vCPUs (AMD EPYC), summing to 28 s.", "BoltzTraP2, band interpolation and Boltzmann transport (12 atoms, 8 bands, 3,876 irreducible k-points): 42 s on 32 vCPUs (AMD EPYC).", "Together these used 8.6 vCPU-hours."]}}